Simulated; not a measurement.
{"formula": "YMgIr", "space_group": "P-62m", "property": "plasma frequency and Fermi velocity", "method": {"name": "r²SCAN", "program": "The DFT code and BoltzTraP2 26.3.1", "known_error": "In our tests on 28 metals, its plasma frequencies missed the measured ones by 13% in the median and were mostly too high, most of all in the magnets Fe and FeSn, at 1.7 and 2.6 times the measured."}, "notes": ["BoltzTraP2 interpolated the bands from 108 irreducible k-points. The sums over the Fermi surface are at 300 K, without spin–orbit coupling. The plasma frequency is Drude's, unscreened. All electrons are taken to have one mean free path λ, which isn't calculated. Correlations that make electrons heavier are left out."], "caution": "The crystal's structure or ground state is in some doubt; see the notes after the results.", "structure": {"cell": {"a": 7.229, "c": 4.065}, "sites": [["Y", "3f", 0.4096, 0, 0], ["Mg", "3g", 0.7563, 0, 0.5], ["Ir", "1a", 0, 0, 0], ["Ir", "2d", "1/3", "2/3", 0.5]], "relaxed_in": "r²SCAN", "starting_structure": "a calculated one from the Open Quantum Materials Database"}, "values": {"plasma_frequency_eV": 3.14, "rms_fermi_velocity_1e5_m_per_s": 4.37, "resistivity_times_mean_free_path_1e-16_ohm_m2": 23.7, "lowest_plasma_frequency_eV": 3.11, "highest_plasma_frequency_eV": 3.19, "resistivity_times_mean_free_path_along_best_axis_1e-16_ohm_m2": 23.3, "resistivity_times_mean_free_path_along_worst_axis_1e-16_ohm_m2": 24.6}, "ground_state": {"method": "r²SCAN", "program": "dft", "energy_above_hull_meV_per_atom": 8, "magnetic_order": "none"}, "notes_on_the_results": {"notes": ["The plasma frequency is 3.11 eV in the ab plane and 3.19 along c, with a root mean square of 3.14. On their own k-mesh, these sums have 0.40 states per eV and atom at the Fermi level.", "The resistivity times λ is 23.3 × 10⁻¹⁶ Ω m² in the ab plane and 24.6 along c, with a harmonic mean of 23.7.", "The remaining notes are on the crystal's structure and ground state.", "The crystal lies 8 meV per atom above another structure of this formula, one from OQMD in space group Pnma."]}, "run_times": {"this_property": ["r²SCAN single point with band energies, 2 runs (9 atoms, 360 k-points): 26 s (bands at 56 k-points) and 34 s (bands at 108 k-points) on 4 vCPUs (AMD EPYC).", "r²SCAN single point with band energies (9 atoms, 360 k-points, bands at 320 k-points): 20 s on 16 vCPUs (AMD EPYC).", "BoltzTraP2, band interpolation and Boltzmann transport, 2 runs (9 atoms, 5 bands): 4 s (56 irreducible k-points) and 4 s (108 irreducible k-points) on 4 vCPUs (AMD EPYC).", "Together these used 9.9 vCPU-minutes."]}}